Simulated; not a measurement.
{"formula": "CrMn2CoN", "space_group": "P4/mmm", "property": "magnetocrystalline anisotropy and orbital moments", "method": {"name": "r²SCAN with spin–orbit coupling, in the projected form, by second variation, summed by tetrahedra, without the spins' canting", "program": "dft", "known_error": "On 20 ferromagnetic metals in our tests, given their measured structures and orders, it had the measured easy direction for 16 and the anisotropy constant within a factor of two for 10, but another order can reverse its sign. r²SCAN has no unique form for spins that can tilt. On 60 random magnets with small cells, in the DFT code but with smearing, older PAW data and coarser k-meshes, the spin–orbit part in its multicollinear form, which we trust less, differed from the projected form's by a median of 21%, and had the other sign for 6."}, "notes": ["In the calculated order, spins are opposed in all of the Cr–Mn pairs at 2.77 Å and in all of the Co–Cr pairs at 2.79 Å. The real crystal's pattern can be another.", "The anisotropy is for 0 K, and includes the dipolar energy. We haven't tested the orbital moments against measurements.", "The remaining notes are on the crystal's structure and ground state.", "r²SCAN can give a metal moments that are too large, or that the real one lacks, and can choose the wrong order.", "r²SCAN's large moments on Mn made several metals' volumes over 5% too large in our tests."], "values": {"anisotropy_constant_MJ_per_m3": -0.11, "anisotropy_energy_meV_per_magnetic_atom": -0.011, "easy_plane_at_right_angles_to": "c", "direction_is_clear_of_the_k_point_error": true, "field_that_turns_it_out_of_the_plane_T": 0.25, "spin_magnetisation_T": 1.15, "orbital_moments_μB": {"spins along c": {"Cr": -0.015, "Mn": 0.006, "Co": 0.081, "N": -0.004}, "spins along a": {"Cr": -0.015, "Mn": 0.009, "Co": 0.074, "N": 0.0}}}, "structure": {"cell": {"a": 3.951, "c": 3.882}, "sites": [["Cr", "1a", 0, 0, 0], ["Mn", "2e", 0, 0.5, 0.5], ["Co", "1c", 0.5, 0.5, 0], ["N", "1b", 0, 0, 0.5]], "relaxed_in": "r²SCAN", "starting_structure": "a calculated one from the Alexandria database"}, "ground_state": {"method": "r²SCAN", "program": "dft", "energy_above_hull_meV_per_atom": 223, "magnetic_order": "ferrimagnetic"}, "notes_on_the_results": {"notes": ["Spin–orbit coupling is added to the collinear state by second variation. In r²SCAN the spin moments within atomic spheres are Cr −2.32, Mn 3.17, Co 1.95 μB. The magnetic atoms are taken to be those of Cr, Mn and Co.", "The spins lie in the plane at right angles to c. Along c they cost 0.0107 meV per magnetic atom more, so K = −0.113 MJ/m³, to within about 0.016 from the k-points and how they are summed.", "In meV per magnetic atom, the energy along a less that along c is made of +0.0192 from spin–orbit coupling in second variation with smearing, +0.0019 from removing the smearing and −0.0318 from the dipolar fields between the atoms (without a sample's shape). Half the change in each element's spin–orbit energy is Cr −0.0382, Mn +0.0401, Co +0.0173, N +0.0001. That splits what two elements cause together equally between them, and would add up to the first part if second order were exact.", "Orbital moments are means over a site's atoms, projected on orthogonalised (Löwdin) atomic orbitals, in second variation, and positive where parallel to the atom's spin.", "As a magnet it has no easy axis, and so no magnetic hardness.", "The dipolar part is summed over the spin density of the run without spin–orbit coupling. It leaves out each atom's field on itself, taking an atom to be all the points that lie nearest to it. With touching spheres as the atoms, it would be −0.0336 meV per magnetic atom, in place of −0.0318.", "In its projected form, r²SCAN sees the spin density only along the direction that is being tested, so a tilt of the spins away from that direction has no exchange field. Symmetry lets the spins cant when they lie along some of these directions. The projected form leaves out the energy of that canting, which can exceed the whole anisotropy, and reverse its sign.", "The finest k-mesh has 5,488 points. The directions' energies are summed on it by tetrahedra, which have no smearing but converge more slowly with the k-mesh. The density, the spin and orbital moments and the elements' shares have a Gaussian smearing of 0.1 eV. The PAW data and the cutoff, of 561 eV, are the defaults of the DFT code."]}, "run_times": {"this_property": ["r²SCAN single point (5 atoms, 686 k-points, spin-polarised): 17 s on 4 vCPUs (Intel Xeon).", "NumPy and SciPy, dipolar sum over the spin density: 2 s on 4 vCPUs (Intel Xeon).", "r²SCAN single point with force-theorem magnetic anisotropy, continued from the converged state (5 atoms, 686 k-points, 5,488-point k-mesh for the non-self-consistent bands, spin-polarised): 87 s on 4 vCPUs (Intel Xeon).", "Together these used 7.1 vCPU-minutes."]}}